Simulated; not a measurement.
{"formula": "Zr2TiSnO8", "space_group": "P2", "property": "Pockels effect", "method": {"name": "r²SCAN perturbation theory for χ⁽²⁾, the Raman tensors, the Born charges and the vibrations at Γ, in a clamped cell at 0 K and at low optical frequency", "program": "The DFT code, with our own scripts for combining those by Veithen, Gonze and Ghosez's formula", "known_error": "In our tests on ten bulk crystals with gaps over 1.5 eV in r²SCAN, a main entry was typically 16% from the measured one and 0.6 to 1.3 times it, but three or four times off against films of AlN and GaN, and other entries were rougher."}, "notes": ["r is in Voigt's notation, with x, y and z along a, b and c. Symmetry gives the entries that aren't listed, and all change sign in the inverted crystal.", "Each largest value is over all polarisations of the light and directions of the field. The field's sense, which isn't given, is the one that makes r positive, and its parts' signs follow that.", "A field E changes the refractive index n by −n³rE/2.", "The electrons' and the ions' parts are given for the six largest entries only.", "Where a cation has a lone pair, as Pb, Bi and Sn can, r²SCAN can greatly overstate the polar distortion, as it did in PbTiO₃ and Sn₂P₂S₆.", "The values leave out spin–orbit coupling.", "The remaining notes are on the crystal's structure and ground state.", "In a wide-gap oxide of Ti, V, Nb, Ta, Mo or W, the gap in r²SCAN is typically 0 to 15% below the measured edge of absorption, by our tests."], "values": {"largest_r_pm_per_V": 6.11, "largest_n3r_pm_per_V": 61.3, "largest_n3r_over_the_permittivity_along_the_field_pm_per_V": 3.21, "of_the_largest_r": {"light_polarised": "along b", "field": "along b", "electrons_part_pm_per_V": 0.63, "ions_part_pm_per_V": 5.47, "clamped_permittivity_along_the_field": 19.1, "vibrations_that_give_most": [{"frequency_cm-1": 315, "part_pm_per_V": 1.45, "kinetic_energy": "70% on O and 26% on Ti"}, {"frequency_cm-1": 440, "part_pm_per_V": 1.27, "kinetic_energy": "91% on O"}, {"frequency_cm-1": 263, "part_pm_per_V": 0.93, "kinetic_energy": "47% on Zr and 46% on O"}]}, "r_pm_per_V": {"r22": -6.11, "r43": -3.04, "r32": -2.43, "r61": -2.13, "r12": -1.75, "r41": -0.45, "r63": -0.34, "r52": 0.25}, "electrons_parts_pm_per_V": {"r22": -0.63, "r43": -0.35, "r32": -0.32, "r61": -0.04, "r12": -0.04, "r41": 0.08}, "ions_parts_pm_per_V": {"r22": -5.47, "r43": -2.68, "r32": -2.11, "r61": -2.09, "r12": -1.71, "r41": -0.52}, "refractive_indices_for_light_polarised": {"along b": 2.155, "at θ = 58° from z and φ = 180° from x": 2.242, "at θ = 32° from z and φ = 0° from x": 2.263}}, "structure": {"cell": {"a": 4.824, "b": 5.693, "c": 5.15, "beta": 90.73}, "sites": [["Zr", "1a", 0, 0, 0], ["Zr", "1d", 0.5, 0.1359, 0.5], ["Ti", "1b", 0, 0.6456, 0.5], ["Sn", "1c", 0.5, 0.5064, 0], ["O", "2e", 0.2189, 0.9277, 0.6696], ["O", "2e", 0.2297, 0.7189, 0.1882], ["O", "2e", 0.2558, 0.4471, 0.6658], ["O", "2e", 0.2825, 0.2262, 0.1675]], "relaxed_in": "r²SCAN", "starting_structure": "a calculated one from the Materials Project"}, "ground_state": {"method": "r²SCAN", "program": "dft", "energy_above_hull_meV_per_atom": 52, "magnetic_order": "none"}, "notes_on_the_results": {"notes": ["The electrons' response keeps r²SCAN's own gap, which is about 3.4 eV on its k-mesh, though a mesh can miss the band edges. The cell is clamped, as above its acoustic resonances, so the part that a piezoelectric strain adds is left out.", "The product n³r is largest for about the same light and field as r.", "The ratio of n³r to the clamped permittivity along the field is largest for about the same light and field as r."]}, "run_times": {"this_property": ["r²SCAN DFPT Raman tensors and χ⁽²⁾ with their ground state (12 atoms, 36 k-points, 4×4×4 k-mesh for the density and further k-points of its own for the field's response): 89 s on 16 vCPUs (Intel Xeon).", "r²SCAN DFPT Γ-point phonons, permittivity and Born charges with their ground state (12 atoms, 72 k-points, further k-points of its own for the field's response): 5 s on one H100 GPU.", "Together these used 24 vCPU-minutes and 5 s of an H100."]}}